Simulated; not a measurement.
{"formula": "Ti3NbAu2C2", "space_group": "P3m1", "property": "optical response and colour of a metal", "method": {"name": "r²SCAN", "program": "dft", "known_error": "In our tests on 21 metals, its reflectance near 633 nm missed the measured one by 4 percentage points in the median, but by 19 to 28 in copper, TiN and AuAl₂, and in an earlier test by 38 in VN."}, "notes": ["The spectrum is that of independent particles, without local fields or spin–orbit coupling. The free electrons' damping isn't calculated, but taken as 0.1 eV. The transitions between bands are smeared by 0.1 eV, and their lifetimes, which would smooth peaks and dips, are left out.", "A reflectance is a flat surface's at normal incidence, and the colour is that of its mirror reflection in daylight. They and ε are means over polarisations. The film is free-standing and has that mean ε, and the sunlight is AM1.5G. The sphere is far smaller than the wavelength, and a value for a range is a mean over photon energy. The dip is the lowest clear local minimum from 390 to 750 nm, and its place is only rough.", "r²SCAN puts the filled d bands of Au too high, so any transitions from them begin too low, in a true metal by some tenths of an eV.", "The lowest plasmon is taken as the first energy at which ε₁ rises through zero with an ε₂ under 2, or under 5 if that zero is sharp. The strongest peak of energy loss can lie far higher. Over 8 eV ε₁ often grazes zero, so the plasmon can be many eV wide, and another zero could have counted. Its energy hasn't been tested against measurement."], "values": {"unscreened_plasma_energy_of_free_electrons_eV": 2.98, "least_unscreened_plasma_energy_over_polarisations_eV": 2.65, "polarisation_of_plasmon_and_onset": "across c", "lowest_plasmon_eV": 13.34, "interband_onset_eV": null, "reflectance_percent": {"450 nm": 48, "550 nm": 48, "633 nm": 49, "650 nm": 51}, "permittivity_at_633_nm": {"ε1": -0.1, "ε2": 15}, "dip_in_reflectance": {"wavelength_nm": 570, "reflectance_percent": 46}, "interband_ε2": {"0.5 eV": 62, "0.75 eV": 69, "1 eV": 56, "1.25 eV": 32, "1.5 eV": 25, "2 eV": 15, "3 eV": 13, "5 eV": 11}, "plasmonic_quality_−ε1/ε2_at_633_nm": 0.01, "colour_CIELAB": {"L*": 75, "a*": -1, "b*": 0, "C*": 1}, "sunlight_absorbed_by_an_opaque_piece_percent": 42, "daylight_through_a_10_nm_film_percent": 26, "width_of_hyperbolic_range_eV": 0.0, "absorption_of_a_small_sphere_in_water_um2_per_um3": {"400 to 700 nm": 15, "700 to 1350 nm": 5.2}, "mean_interband_ε2_from_800_to_2500_nm": 49}, "structure": {"cell": {"a": 3.085, "c": 13.699}, "sites": [["Ti", "1a", 0, 0, 0], ["Ti", "1a", 0, 0, 0.3249], ["Ti", "1b", "1/3", "2/3", 0.4939], ["Nb", "1b", "1/3", "2/3", 0.8257], ["Au", "1a", 0, 0, 0.6554], ["Au", "1b", "1/3", "2/3", 0.1622], ["C", "1c", "2/3", "1/3", 0.4094], ["C", "1c", "2/3", "1/3", 0.9172]], "relaxed_in": "r²SCAN", "starting_structure": "a calculated one, made by putting other elements into a structure from the Materials Project or the Crystallography Open Database and relaxing it with the learned potential PET-OMat"}, "ground_state": {"method": "r²SCAN", "program": "dft", "energy_above_hull_meV_per_atom": 39, "magnetic_order": "none"}, "notes_on_the_results": {"notes": ["The free electrons' plasma energy is 2.98 eV (3.1 across c and 2.6 along c). The plasmon is given for light polarised across c, where the crystal conducts best. That polarisation's ε₁ first rises through zero at 0.40 eV, but with an ε₂ of 87 that is too damped to count as a plasmon. The lowest zero that is sharp, or has little loss, is the plasmon at 13.34 eV.", "Up to 8 eV, the mean ε₂ of the transitions between bands has local peaks of 20 at 2.4 eV and 12 at 5.3 eV. For light polarised across c, the ε₂ of the transitions between bands is already over 1 at 0.3 eV, the lowest energy that is looked at, so no onset is given. A clear window, in which it stays under 1 just above the plasmon, is looked for only where the plasmon lies under 5 eV.", "At 633 nm, by axis, ε is 0.21 + 17i across c and −0.71 + 13i along c. Depending on the polarisation, it reflects 50% across c and 47% along c, a contrast of 3 points.", "The absorption of a small sphere of it in water has no strong, clear peak between 0.5 and 5 eV, but rises to 41 μm² per μm³ by 5 eV. The sphere's plasmon needs ε₁ near −3.5 and a small ε₂.", "From 3.41 eV to 4.47 eV, ε₁ is negative for one polarisation and positive for another, and that is the widest of several such stretches. But to count as hyperbolic it has to be larger in size than ε₂ in both, and no such range is 0.05 eV wide. Within that stretch it comes nearest at 3.80 eV, where ε is −4.1 + 11i across c and 5.2 + 8.5i along c."]}, "run_times": {"this_property": ["r²SCAN single point with independent-particle optics (8 atoms, 784 k-points, 105 bands, k·p interpolation between the k-points): 1.7 min on 4 vCPUs (AMD EPYC)."]}}